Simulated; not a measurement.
{"formula": "PdPtCuAg", "space_group": "R3m", "property": "plasma frequency and Fermi velocity", "method": {"name": "r²SCAN", "program": "The DFT code and BoltzTraP2 26.3.1", "known_error": "In our tests on 28 metals, its plasma frequencies missed the measured ones by 13% in the median and were mostly too high, most of all in the magnets Fe and FeSn, at 1.7 and 2.6 times the measured."}, "notes": ["BoltzTraP2 interpolated the bands from 338 irreducible k-points. The sums over the Fermi surface are at 300 K, without spin–orbit coupling. The plasma frequency is Drude's, unscreened. All electrons are taken to have one mean free path λ, which isn't calculated. Correlations that make electrons heavier are left out."], "values": {"plasma_frequency_eV": 6.49, "rms_fermi_velocity_1e5_m_per_s": 7.39, "resistivity_times_mean_free_path_1e-16_ohm_m2": 9.07, "lowest_plasma_frequency_eV": 5.05, "highest_plasma_frequency_eV": 7.1, "resistivity_times_mean_free_path_along_best_axis_1e-16_ohm_m2": 7.48, "resistivity_times_mean_free_path_along_worst_axis_1e-16_ohm_m2": 15.8}, "structure": {"cell": {"a": 2.762, "c": 26.824}, "sites": [["Pd", "3a", 0, 0, 0], ["Pt", "3a", 0, 0, 0.1554], ["Cu", "3a", 0, 0, 0.744], ["Ag", "3a", 0, 0, 0.5786]], "relaxed_in": "r²SCAN", "starting_structure": "a calculated one from the Alexandria database"}, "ground_state": {"method": "r²SCAN", "program": "dft", "energy_above_hull_meV_per_atom": 39, "magnetic_order": "none"}, "notes_on_the_results": {"notes": ["The plasma frequency is 7.10 eV in the ab plane and 5.05 along c, with a root mean square of 6.49. On their own k-mesh, these sums have 0.44 states per eV and atom at the Fermi level.", "The resistivity times λ is 7.48 × 10⁻¹⁶ Ω m² in the ab plane and 15.8 along c, with a harmonic mean of 9.07."]}, "run_times": {"this_property": ["r²SCAN single point with band energies, 3 runs (4 atoms, 784 k-points): from 16 s (bands at 140 k-points) to 28 s (bands at 320 k-points) on 4 vCPUs (AMD EPYC), summing to 67 s.", "BoltzTraP2, band interpolation and Boltzmann transport, 2 runs (4 atoms, 6 bands): 8 s (338 irreducible k-points) and 15 s (140 irreducible k-points) on 4 vCPUs (AMD EPYC).", "Together these used 6.0 vCPU-minutes."]}}